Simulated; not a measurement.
{"formula": "TlCu(BF4)2", "space_group": "R-3", "property": "effective masses", "method": {"name": "r²SCAN without spin–orbit coupling or phonons, as the bare bands' conductivity masses, averaged over each edge's carriers at 300 K", "program": "The DFT code and BoltzTraP2 26.3.1"}, "notes": ["A carrier's mass is the harmonic mean over directions.", "The distance to the next band is the least at one k-point, among the states within 0.1 eV of the edge.", "Spin–orbit coupling on its heavy atoms can change the masses markedly.", "Values are capped at 50 mₑ. A heavier mass is only rough, and the interpolation's noise can make it far too light.", "Coordinates of k are in the reciprocal axes of the conventional cell.", "The remaining notes are on the crystal's structure and ground state.", "r²SCAN puts Cu's and Ag's filled d levels too high, so such a compound's gap is typically 1 to 2 eV too narrow, and can close.", "With spin–orbit coupling a gap in r²SCAN is usually too narrow, so it needn't be nearer the real one than the gap without."], "caution": "Some of these results are doubtful; see the notes after them.", "structure": {"cell": {"a": 4.966, "c": 22.756}, "sites": [["Tl", "3a", 0, 0, 0], ["Cu", "3b", 0, 0, 0.5], ["B", "6c", 0, 0, 0.2437], ["F", "6c", 0, 0, 0.3058], ["F", "18f", 0.002, 0.2686, 0.2242]], "relaxed_in": "r²SCAN", "starting_structure": "a calculated one from the Alexandria database"}, "values": {"electron_mass_mₑ": 0.73, "electron_masses_by_direction_mₑ": {"in the ab plane": 0.82, "along c": 0.6}, "electron_density_of_states_mass_mₑ": 0.73, "effective_density_of_conduction_states_at_300_K_per_cm3": 1.6e+19, "conduction_bottom_at": "zone-boundary point k = (0, 0, 1.5)", "distance_to_the_next_conduction_band_eV": 2.06, "hole_mass_mₑ": "over 50", "hole_masses_by_direction_mₑ": {"in the ab plane": "over 50", "along c": "over 50"}, "hole_density_of_states_mass_mₑ": "over 50", "valence_top_at": "zone-boundary point k = (0, 0.5, 1)", "distance_to_the_next_valence_band_eV": 0.0}, "ground_state": {"method": "r²SCAN", "program": "dft", "energy_above_hull_meV_per_atom": 51, "magnetic_order": "none"}, "notes_on_the_results": {"notes": ["The valence band comes within 0.02 eV of its top at the zone-boundary point k = (0, 0, 1.5) too.", "Holes, whose edge lies at the zone-boundary point k = (0, 0.5, 1): 940 mₑ in the ab plane and 520 along c, with a harmonic mean of 740. Their band comes within 0.02 eV of that edge at the zone-boundary point k = (0, 0, 1.5), where the gap counts as direct. Their density-of-states mass, with all bands and valleys, is 74 mₑ. At the edge's own wavevector, the next band lies 0.01 eV lower. Among the states within 0.1 eV of the edge, that vertical distance falls to zero.", "The gap of these bands, 1.68 eV, is well under HSE06's with spin–orbit coupling, 3.51, so their edges may be other states than the real ones, or have other shapes."], "on_the_method": {"known_error": "We have no test on bands as narrow as its holes', whose masses depend strongly on the functional, and whose real carriers often hop as small polarons."}}, "run_times": {"this_property": ["r²SCAN single point with band energies, 3 runs (12 atoms, 64 k-points): from 16 s (bands at 58 k-points) to 25 s (bands at 94 k-points) on 4 vCPUs (Intel Xeon), summing to 58 s.", "r²SCAN single point with band energies, 2 runs (12 atoms, 64 k-points, bands at 320 k-points): 7 to 11 s each on 16 vCPUs.", "BoltzTraP2, band interpolation and Boltzmann transport (12 atoms, 6 bands, 210 irreducible k-points): 7 s on 4 vCPUs (Intel Xeon).", "Together these used 9.1 vCPU-minutes."]}}